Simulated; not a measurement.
{"formula": "Cu3(AsO4)2", "space_group": "P2_1/c", "property": "surface energy and band edges", "of": {"face": "(0 0 1)", "terminations": ["half a plane of O, with Cu at 0.92 Å, AsO at 1.40 Å, O at 1.73 Å, half a plane of O at 1.91 Å, 2 Cu at 2.10 Å, 2 O at 2.33 Å, O at 2.48 Å, AsO at 2.81 Å, Cu at 3.29 Å, AsO at 3.76 Å, O at 4.09 Å, 2 O at 4.24 Å and 2 Cu at 4.47 Å beneath it as cut", "half a plane of O, with AsO at 1.40 Å, O at 1.73 Å, half a plane of O at 1.91 Å, 2 Cu at 2.10 Å, 2 O at 2.33 Å, O at 2.48 Å, AsO at 2.81 Å, Cu at 3.29 Å, AsO at 3.76 Å, O at 4.09 Å, 2 O at 4.24 Å and 2 Cu at 4.47 Å beneath it as cut"]}, "method": {"name": "r²SCAN on a slab", "program": "dft"}, "notes": ["The cut isn't flat, but goes round some atoms.", "The cut breaks 15.9 Cu–O (1.92 to 2.30 Å) bonds per nm², for the two new faces together.", "The slab's two sides differ, so its energy and stress are their means, and any pair of numbers is in the order of the terminations.", "The slab is bare and stoichiometric. A learned potential (PET-OMat) chose its cut.", "The remaining notes are on the crystal's structure and ground state.", "r²SCAN can choose the wrong magnetic order, or give one to a crystal that really has none."], "caution": "Some of these results are doubtful; see the notes after them.", "values": {"mean_surface_energy_J_per_m2": null, "ionisation_energy_eV": null, "electron_affinity_eV": null}, "structure": {"cell": {"a": 5.416, "b": 11.589, "c": 5.092, "beta": 111.84}, "sites": [["Cu", "2a", 0, 0, 0], ["Cu", "4e", 0.3559, 0.1639, 0.7488], ["As", "4e", 0.2352, 0.6147, 0.1088], ["O", "4e", 0.0417, 0.1845, 0.4079], ["O", "4e", 0.2306, 0.0106, 0.7913], ["O", "4e", 0.2792, 0.5823, 0.805], ["O", "4e", 0.493, 0.1881, 0.1709]], "relaxed_in": "r²SCAN", "starting_structure": "a measured one from the Crystallography Open Database", "slab": {"atoms": 130, "thickness_A": 23.6, "surface_cell": {"a": 5.42, "b": 11.59, "gamma": 90.0}}}, "ground_state": {"method": "r²SCAN", "program": "dft", "energy_above_hull_meV_per_atom": 0, "magnetic_order": "antiferromagnetic"}, "notes_on_the_results": {"notes": ["As cut, the slab has an electric field inside, from a polar cut or from charge that passes between its sides, and it wasn't relaxed. Another termination of this face needn't have one. Such a field tilts a slab's levels, and makes its energy depend on its thickness. So its figures are unreliable, and none is given as a value.", "The remaining notes are on the crystal's structure and ground state.", "Without a U, the gap in r²SCAN of a compound with moments on an open d shell can be several times too narrow."], "on_the_method": {"known_error": "None applies, since it gives no value."}}, "run_times": {"this_property": ["The learned potential PET-OMat, first guess at the structure, which DFT may not use (26 atoms): 13 s on 4 vCPUs (Intel Xeon).", "The learned potential PET-OMat, screening and relaxations of candidate slabs, 5 runs: from 2.9 min (at most 96 atoms, 1 face) to 5.7 min (at most 96 atoms, 10 faces) on 16 vCPUs, summing to 20 min.", "r²SCAN relaxation in a fixed cell (26 atoms, 12 k-points, spin-polarised, cell with vacuum, 5 steps): 33 s on 16 vCPUs (AMD EPYC).", "r²SCAN single point, 2 runs (26 atoms, spin-polarised): 90 s (108 k-points) and 1.8 min (36 k-points, cell with vacuum) on 4 vCPUs.", "r²SCAN single point, 2 runs (26 atoms, spin-polarised): 2.1 min (750 k-points) and 4.0 min (700 k-points) on 16 vCPUs (AMD EPYC).", "r²SCAN relaxation in a fixed cell, 6 runs (spin-polarised, cell with vacuum): from 1.7 min (78 atoms, 6 k-points, 7 steps) to 39 min (130 atoms, 21 k-points, 13 steps) on 16 vCPUs, summing to 52 min.", "r²SCAN single point, 13 runs (spin-polarised): from 11 s (26 atoms, 48 k-points) to 45 min (130 atoms, 50 k-points, cell with vacuum) on 16 vCPUs, summing to 1.8 h.", "r²SCAN single point (130 atoms, 50 k-points, spin-polarised, cell with vacuum): 13 min on 32 vCPUs (Intel Xeon).", "r²SCAN single point with band energies, 3 runs (spin-polarised): from 10 s (26 atoms, 24 k-points, bands at 1 k-point) to 5.2 min (52 atoms, 36 k-points, bands at 38 k-points, cell with vacuum) on 16 vCPUs, summing to 9.7 min.", "r²SCAN single point with band energies (130 atoms, 50 k-points, bands at 22 k-points, spin-polarised, cell with vacuum): 20 min on 32 vCPUs (Intel Xeon).", "HSE06 single point with band energies (26 atoms, 24 k-points, bands at 4 k-points, spin-polarised): 88 s on 16 vCPUs (Intel Xeon).", "HSE06 single point, 2 runs (spin-polarised, cell with vacuum): 1.9 min (26 atoms, 12 k-points) and 15 min (78 atoms, 8 k-points) on 16 vCPUs.", "Together these used 75 vCPU-hours.", "These runs were for 4 cuts of its faces together."]}}